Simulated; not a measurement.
{"series": "ZnO with n Mg on cation sites, in a cell of 48 formula units, with the dopants filling whole columns along c, stress-free", "what_changes": "the number n", "about": "These values are gathered from the members' own records, and the series may have further members that aren't given here. A pair of members is compared in the methods that have both. The methods disagree on it if two put it in opposite orders, each by more than any stated margin, and it's otherwise too close to tell if one is within that margin. Signs are counted likewise. A percentage is null where the mean size is within the margin. Agreement between methods doesn't show that they're right.", "quantities": [{"quantity": "the rock salt phase's energy over the wurtzite phase's, in meV per formula unit", "methods_and_checks": ["DFT, from structures that the learned potential PET-MAD proposed. Each semilocal functional has its own relaxations, and any other method is a single point on those of r²SCAN+rVV10. Rock salt's cations are always quasi-random. The nearest checks against measurements follow, for r²SCAN+rVV10. The dopant's share past which rock salt is lower than wurtzite, against where it first appears in films: 33% off on 4 values (mark 25%). This missed our marks. It's 49% against 35 to 40% in AlScN, 37% against 58% in ZnMgO, and 19% against 30% in AlCrN."], "members": [{"member": "n = 0 (Zn48O48)", "r²SCAN+rVV10": 151.7, "r²SCAN": 205.9, "PBEsol": 224.2, "LDA": 216.7, "HSE06": 263.4, "RPA@r²SCAN": 161.8}, {"member": "n = 12 (Zn36Mg12O48)", "r²SCAN+rVV10": 50.0, "r²SCAN": 100.6, "PBEsol": 111.2, "LDA": 92.7, "HSE06": 153.6}, {"member": "n = 24 (Zn24Mg24O48)", "r²SCAN+rVV10": -53.8, "r²SCAN": -6.8, "PBEsol": -3.1, "LDA": -32.6, "HSE06": 41.2}], "agreement": {"margin": 2.0, "all methods": {"on_each_member's_sign": {"agree": 2, "disagree": 1}, "on_each_pair's_order": {"agree": 3, "disagree": 0}}, "r²SCAN against r²SCAN+rVV10": {"on_each_member's_sign": {"agree": 3, "disagree": 0}, "on_each_pair's_order": {"agree": 3, "disagree": 0}, "mean_difference": 50.6, "mean_absolute_difference_as_percent_of_the_mean_size": 59.4, "mean_absolute_difference_in_changes_between_members_as_percent_of_their_mean_size": 3.5}, "PBEsol against r²SCAN+rVV10": {"on_each_member's_sign": {"agree": 3, "disagree": 0}, "on_each_pair's_order": {"agree": 3, "disagree": 0}, "mean_difference": 61.5, "mean_absolute_difference_as_percent_of_the_mean_size": 72.2, "mean_absolute_difference_in_changes_between_members_as_percent_of_their_mean_size": 10.6}, "LDA against r²SCAN+rVV10": {"on_each_member's_sign": {"agree": 3, "disagree": 0}, "on_each_pair's_order": {"agree": 3, "disagree": 0}, "mean_difference": 43.0, "mean_absolute_difference_as_percent_of_the_mean_size": 50.5, "mean_absolute_difference_in_changes_between_members_as_percent_of_their_mean_size": 21.3}, "HSE06 against r²SCAN+rVV10": {"on_each_member's_sign": {"agree": 2, "disagree": 1}, "on_each_pair's_order": {"agree": 3, "disagree": 0}, "mean_difference": 103.0, "mean_absolute_difference_as_percent_of_the_mean_size": 121.4, "mean_absolute_difference_in_changes_between_members_as_percent_of_their_mean_size": 8.1}}}, {"quantity": "the wurtzite phase's gap, in eV", "methods_and_checks": ["DFT, from structures that the learned potential PET-MAD proposed. Each semilocal functional has its own relaxations, and any other method is a single point on those of r²SCAN+rVV10. The gap counts a defect's level. The nearest checks against measurements follow. The HSE06 gap, against AlScN, AlBN, AlYN and ZnMgO films: 12% off on 13 values (mark 10%); the changes are 39% off; 7 of 8 go the right way. This missed our marks."], "members": [{"member": "n = 0 (Zn48O48)", "r²SCAN+rVV10": 1.21, "r²SCAN": 1.26, "PBEsol": 0.72, "LDA": 0.81, "HSE06": 2.57, "G₀W₀@r²SCAN": 3.09}, {"member": "n = 12 (Zn36Mg12O48)", "r²SCAN+rVV10": 1.8, "r²SCAN": 1.84, "PBEsol": 1.27, "LDA": 1.37, "HSE06": 3.12}, {"member": "n = 24 (Zn24Mg24O48)", "r²SCAN+rVV10": 2.49, "r²SCAN": 2.53, "PBEsol": 1.91, "LDA": 2.03, "HSE06": 3.75}], "agreement": {"margin": 0.03, "all methods": {"on_each_member's_sign": {"agree": 3, "disagree": 0}, "on_each_pair's_order": {"agree": 3, "disagree": 0}}, "r²SCAN against r²SCAN+rVV10": {"on_each_member's_sign": {"agree": 3, "disagree": 0}, "on_each_pair's_order": {"agree": 3, "disagree": 0}, "mean_difference": 0.0433, "mean_absolute_difference_as_percent_of_the_mean_size": 2.4, "mean_absolute_difference_in_changes_between_members_as_percent_of_their_mean_size": 0.8}, "PBEsol against r²SCAN+rVV10": {"on_each_member's_sign": {"agree": 3, "disagree": 0}, "on_each_pair's_order": {"agree": 3, "disagree": 0}, "mean_difference": -0.533, "mean_absolute_difference_as_percent_of_the_mean_size": 29.1, "mean_absolute_difference_in_changes_between_members_as_percent_of_their_mean_size": 7.0}, "LDA against r²SCAN+rVV10": {"on_each_member's_sign": {"agree": 3, "disagree": 0}, "on_each_pair's_order": {"agree": 3, "disagree": 0}, "mean_difference": -0.43, "mean_absolute_difference_as_percent_of_the_mean_size": 23.5, "mean_absolute_difference_in_changes_between_members_as_percent_of_their_mean_size": 4.7}, "HSE06 against r²SCAN+rVV10": {"on_each_member's_sign": {"agree": 3, "disagree": 0}, "on_each_pair's_order": {"agree": 3, "disagree": 0}, "mean_difference": 1.31, "mean_absolute_difference_as_percent_of_the_mean_size": 71.6, "mean_absolute_difference_in_changes_between_members_as_percent_of_their_mean_size": 7.8}}}, {"quantity": "the barrier to uniform reversal by the layered hexagonal structure, in meV per formula unit", "methods_and_checks": ["DFT, from structures that the learned potential PET-MAD proposed. Each semilocal functional has its own relaxations, and any other method is a single point on those of r²SCAN+rVV10. A barrier is its top over the starting state, so it leaves out the larger climb from any lower structure on the way. Barriers have no measured values. The nearest checks against measurements follow, for r²SCAN+rVV10. The steepest slope of a uniform reversal's energy against its polarisation, in stress-free cells, against alloy films' coercive fields: 4.0 times as large on 9 values (mark 50%). This missed our marks. In clamped AlScN it's 6 times. Films switch by nuclei and moving walls. That slope's relative changes, against those of coercive fields: the changes are 39% off; 12 of 14 go the right way. This met our marks."], "members": [{"member": "n = 0 (Zn48O48)", "r²SCAN+rVV10": 107.6, "r²SCAN": 118.8, "PBEsol": 121.7, "LDA": 124.4, "HSE06": 131.2, "RPA@r²SCAN": 106.7}, {"member": "n = 12 (Zn36Mg12O48)", "r²SCAN+rVV10": 68.4, "r²SCAN": 77.7, "PBEsol": 77.7, "LDA": 76.3, "HSE06": 88.5}, {"member": "n = 24 (Zn24Mg24O48)", "r²SCAN+rVV10": 37.6, "r²SCAN": 44.4, "PBEsol": 42.0, "LDA": 38.6, "HSE06": 52.0}], "agreement": {"margin": 2.0, "all methods": {"on_each_member's_sign": {"agree": 3, "disagree": 0}, "on_each_pair's_order": {"agree": 3, "disagree": 0}}, "r²SCAN against r²SCAN+rVV10": {"on_each_member's_sign": {"agree": 3, "disagree": 0}, "on_each_pair's_order": {"agree": 3, "disagree": 0}, "mean_difference": 9.1, "mean_absolute_difference_as_percent_of_the_mean_size": 12.8, "mean_absolute_difference_in_changes_between_members_as_percent_of_their_mean_size": 6.3}, "PBEsol against r²SCAN+rVV10": {"on_each_member's_sign": {"agree": 3, "disagree": 0}, "on_each_pair's_order": {"agree": 3, "disagree": 0}, "mean_difference": 9.27, "mean_absolute_difference_as_percent_of_the_mean_size": 13.0, "mean_absolute_difference_in_changes_between_members_as_percent_of_their_mean_size": 13.9}, "LDA against r²SCAN+rVV10": {"on_each_member's_sign": {"agree": 3, "disagree": 0}, "on_each_pair's_order": {"agree": 3, "disagree": 0}, "mean_difference": 8.57, "mean_absolute_difference_as_percent_of_the_mean_size": 12.0, "mean_absolute_difference_in_changes_between_members_as_percent_of_their_mean_size": 22.6}, "HSE06 against r²SCAN+rVV10": {"on_each_member's_sign": {"agree": 3, "disagree": 0}, "on_each_pair's_order": {"agree": 3, "disagree": 0}, "mean_difference": 19.4, "mean_absolute_difference_as_percent_of_the_mean_size": 27.2, "mean_absolute_difference_in_changes_between_members_as_percent_of_their_mean_size": 13.1}}}, {"quantity": "the barrier on the lowest free path found, in meV per formula unit", "methods_and_checks": ["DFT, from structures that the learned potential PET-MAD proposed. Each semilocal functional has its own relaxations, and any other method is a single point on those of r²SCAN+rVV10. A barrier is its top over the starting state, so it leaves out the larger climb from any lower structure on the way. On a free path the rows of atoms needn't reverse in step, so its barrier depends on the cell's size. The main method is r²SCAN+rVV10. The other methods have only the saddle that is highest in the main one. Barriers have no measured values. The nearest checks against measurements follow, for r²SCAN+rVV10. The steepest slope of a uniform reversal's energy against its polarisation, in stress-free cells, against alloy films' coercive fields: 4.0 times as large on 9 values (mark 50%). This missed our marks. In clamped AlScN it's 6 times. Films switch by nuclei and moving walls. That slope's relative changes, against those of coercive fields: the changes are 39% off; 12 of 14 go the right way. This met our marks."], "members": [{"member": "n = 0 (Zn48O48)", "r²SCAN+rVV10": 66.9, "r²SCAN": 61.9, "PBEsol": 59.8, "LDA": 67.2, "HSE06": 55.7}, {"member": "n = 12 (Zn36Mg12O48)", "r²SCAN+rVV10": 61.6, "r²SCAN": 57.2, "PBEsol": 55.3, "LDA": 61.6, "HSE06": 51.9}, {"member": "n = 24 (Zn24Mg24O48)", "note": "Its rows are in step at its top.", "r²SCAN+rVV10": 37.6, "r²SCAN": 44.3, "PBEsol": 41.8, "LDA": 38.5, "HSE06": 52.0}], "agreement": {"margin": 2.0, "all methods": {"on_each_member's_sign": {"agree": 3, "disagree": 0}, "on_each_pair's_order": {"agree": 2, "disagree": 0, "too_close_to_tell": 1}}, "r²SCAN against r²SCAN+rVV10": {"on_each_member's_sign": {"agree": 3, "disagree": 0}, "on_each_pair's_order": {"agree": 3, "disagree": 0}, "mean_difference": -0.9, "mean_absolute_difference_as_percent_of_the_mean_size": 9.7, "mean_absolute_difference_in_changes_between_members_as_percent_of_their_mean_size": 39.9}, "PBEsol against r²SCAN+rVV10": {"on_each_member's_sign": {"agree": 3, "disagree": 0}, "on_each_pair's_order": {"agree": 3, "disagree": 0}, "mean_difference": -3.07, "mean_absolute_difference_as_percent_of_the_mean_size": 10.6, "mean_absolute_difference_in_changes_between_members_as_percent_of_their_mean_size": 38.6}, "LDA against r²SCAN+rVV10": {"on_each_member's_sign": {"agree": 3, "disagree": 0}, "on_each_pair's_order": {"agree": 3, "disagree": 0}, "mean_difference": 0.4, "mean_absolute_difference_as_percent_of_the_mean_size": 0.7, "mean_absolute_difference_in_changes_between_members_as_percent_of_their_mean_size": 3.1}, "HSE06 against r²SCAN+rVV10": {"on_each_member's_sign": {"agree": 3, "disagree": 0}, "on_each_pair's_order": {"agree": 2, "disagree": 0, "too_close_to_tell": 1}, "mean_difference": -2.17, "mean_absolute_difference_as_percent_of_the_mean_size": 21.3, "mean_absolute_difference_in_changes_between_members_as_percent_of_their_mean_size": 87.4}}}, {"quantity": "the polarisation that reverses by the layered hexagonal structure, in μC/cm²", "methods_and_checks": ["DFT, from structures that the learned potential PET-MAD proposed. Each semilocal functional has its own relaxations, and any other method is a single point on those of r²SCAN+rVV10. The nearest checks against measurements follow, for r²SCAN+rVV10. The polarisation, against the remanent one of AlScN, AlBN, AlYN, AlGdN, GaScN and ZnMgO films: 7% off on 15 values (mark 10%); the changes are 37% off; 6 of 6 go the right way. This met our marks."], "members": [{"member": "n = 0 (Zn48O48)", "r²SCAN+rVV10": 85.4, "r²SCAN": 84.9, "PBEsol": 85.6, "LDA": 88.3}, {"member": "n = 12 (Zn36Mg12O48)", "r²SCAN+rVV10": 83.4, "r²SCAN": 82.9, "PBEsol": 83.5, "LDA": 85.8}, {"member": "n = 24 (Zn24Mg24O48)", "r²SCAN+rVV10": 80.8, "r²SCAN": 80.6, "PBEsol": 80.8, "LDA": 82.8}], "agreement": {"margin": 0.3, "all methods": {"on_each_member's_sign": {"agree": 3, "disagree": 0}, "on_each_pair's_order": {"agree": 3, "disagree": 0}}, "r²SCAN against r²SCAN+rVV10": {"on_each_member's_sign": {"agree": 3, "disagree": 0}, "on_each_pair's_order": {"agree": 3, "disagree": 0}, "mean_difference": -0.4, "mean_absolute_difference_as_percent_of_the_mean_size": 0.5, "mean_absolute_difference_in_changes_between_members_as_percent_of_their_mean_size": 6.5}, "PBEsol against r²SCAN+rVV10": {"on_each_member's_sign": {"agree": 3, "disagree": 0}, "on_each_pair's_order": {"agree": 3, "disagree": 0}, "mean_difference": 0.1, "mean_absolute_difference_as_percent_of_the_mean_size": 0.1, "mean_absolute_difference_in_changes_between_members_as_percent_of_their_mean_size": 4.3}, "LDA against r²SCAN+rVV10": {"on_each_member's_sign": {"agree": 3, "disagree": 0}, "on_each_pair's_order": {"agree": 3, "disagree": 0}, "mean_difference": 2.43, "mean_absolute_difference_as_percent_of_the_mean_size": 2.9, "mean_absolute_difference_in_changes_between_members_as_percent_of_their_mean_size": 19.6}}}]}